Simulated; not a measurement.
{"formula": "PdCrO2", "space_group": "R-3m", "property": "relaxed structure and ground state", "method": {"name": "r²SCAN+rVV10", "program": "dft", "in_general": "The crystal is relaxed with density functional theory in a plane-wave PAW code, using r²SCAN+rVV10, with spin. That is r²SCAN, a meta-GGA functional, with the nonlocal rVV10 term for dispersion forces. DFT starts from a learned potential's guess (PET-MAD or PET-OMat) where that lies near the starting structure, and from the starting structure too where the guess goes far. A few collinear magnetic orders are tried wherever a moment survives, and the relaxation keeps the starting symmetry unless such an order lowers it. All this is at 0 K, for perfectly ordered crystals, without zero-point energy, spin–orbit coupling or a Hubbard U.", "caveats": ["In our tests, without rVV10, r²SCAN made most magnetic metals' net moments too large, a few by over half. A weak moment can be several times too large, and even a large one may not be real.", "The ground state's runs didn't search the filling of the open d or f shell, so a state of lower energy, perhaps with a gap, may have been missed."]}, "notes": ["In our tests, without rVV10, r²SCAN made most magnetic metals' net moments too large, a few by over half. A weak moment can be several times too large, and even a large one may not be real."], "caution": "Some of these results are doubtful; see the notes after them.", "structure": {"cell": {"a": 2.902, "c": 18.157}, "sites": [["Pd", "3a", 0, 0, 0], ["Cr", "3b", 0, 0, 0.5], ["O", "6c", 0, 0, 0.1104]], "relaxed_in": "r²SCAN+rVV10", "starting_structure": "a calculated one from the Materials Project", "before_relaxation": {"space_group": "R-3m", "cell": {"a": 2.944, "c": 18.058}, "sites": [["Pd", "3a", 0, 0, 0], ["Cr", "3b", 0, 0, 0.5], ["O", "6c", 0, 0, 0.1113]]}}, "values": {"volume_Å3_per_atom": 11.04, "density_g_per_cm3": 7.16, "formation_energy_eV_per_atom": -1.728, "cohesive_energy_eV_per_atom": 5.2, "band_gap_eV": 0.0, "magnetic_order": "antiferromagnetic", "net_spin_moment_μB_per_formula_unit": 0.0, "largest_atomic_spin_moment_μB": 2.32}, "notes_on_the_results": {"notes": ["Relaxed PdCrO₂: space group R-3m, 4 atoms in the primitive cell, 11.04 Å³ per atom, 7.16 g/cm³", "Neighbours: Pd has 2 O at 2.00 Å (180° apart) and 6 Pd at 2.90 Å. Cr has 6 O at 1.96 Å [CrO₆ octahedron, angles 85 to 95°]. O has 3 Cr at 1.96 Å and 1 Pd at 2.00 Å. The shortest Cr–Cr distance is 2.90 Å and Pd–Cr 3.46 Å.", "Formation energy: −1.728 eV per atom, from fcc Pd (space group Fm-3m, ferromagnetic in r²SCAN+rVV10, unlike the real metal; the moments lower it by about 10 meV per atom), antiferromagnetic bcc Cr (space group Im-3m) and O₂ molecules.", "Magnetism: antiferromagnetic, with no net moment. Spins are opposed in 2/3 of the Cr–Cr pairs at 2.90 Å. The spins form (110) layers 1.5 Å apart, two up and two down. The moments within atomic spheres, whose radii are about 0.4 of each atom's shortest bond and so grow with it, are Cr ±2.32 μB.", "This is the lowest state found from 13 collinear starts. On the structure relaxed from parallel spins, rougher runs with fewer k-points give the states these energies in meV per Cr, by the share of Cr–Cr pairs that are opposed: this order (2/3 at 2.93 Å, 1/3 at 5.07 Å and 1/3 at 6.24 Å), −32; 2/3 at 2.93 Å, 1/3 at 5.07 Å and 2/3 at 6.24 Å, −32; 2/3 at 2.93 Å, 2/3 at 5.07 Å and 1/3 at 6.24 Å, −23; 2/3 at 2.93 Å, 2/3 at 5.07 Å and 2/3 at 6.24 Å, −19.2; parallel, 0. With each relaxed and with the full k-points, this state lies 46 meV per Cr below parallel spins. The list leaves out further states, from −17.8 up.", "By our own fit to the orders' energies, the Cr–Cr pairs at 2.93 Å favour opposed spins, yet this order has 1/3 of them parallel. So a non-collinear order, which this search leaves out, is likely to be lower on the undistorted crystal, although this order's distortion can make up for that.", "This order strains the crystal by up to 0.5% and shifts atoms by up to 0.03 Å, which is averaged out in the structure above.", "Band gap (r²SCAN+rVV10): none, so it is a metal. Its electrons could fill whole bands, but these overlap the next by at least 0.87 eV. The density of states at the Fermi level, averaged over about 0.1 eV, is 0.13 per eV per atom."]}, "run_times": {"this_calculation": ["r²SCAN+rVV10 single point, 10 runs: from 3 s (4 atoms, 400 k-points, light settings) to 7 s (8 atoms, 200 k-points, spin-polarised, light settings) on 4 vCPUs (AMD EPYC), summing to 49 s.", "r²SCAN+rVV10 single point, 10 runs (spin-polarised): from 4 s (16 atoms, 100 k-points, light settings) to 50 s (8 atoms, 3,136 k-points) on 16 vCPUs, summing to 2.9 min.", "r²SCAN+rVV10 relaxation, 7 runs (spin-polarised): from 4 s (4 atoms, 1,024 k-points, 6 steps) to 56 s (8 atoms, 3,136 k-points, 5 steps) on 16 vCPUs (AMD EPYC), summing to 2.1 min.", "r²SCAN+rVV10 single point with band energies (16 atoms, 1,568 k-points, bands at 344 k-points, spin-polarised): 53 s on 16 vCPUs (AMD EPYC).", "Together these used 98 vCPU-minutes."]}}